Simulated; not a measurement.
{"material": "amorphous W₅₁Y₂₀Zr₁₇Al₁₂", "nominal_atomic_percent": {"Al": 12.0, "W": 51.0, "Y": 20.0, "Zr": 17.0}, "how_its_cells_were_made": "The learned potential PET-MAD-S 1.6 cooled 6 melts of about 100 atoms (starting temperature 3000 to 3300 K) at 33 to 36 K/ps, with its pressure corrected to DFT's, to 45% of their starting temperature, and then to 300 K in a few ps. VASP, in r²SCAN at one k-point, without spin, then relaxed each glass's atoms and volume at 0 K. So fast a quench leaves more disorder than a real glass has, and the composition may really crystallise or unmix.", "cell": "Number 6 of 6. One cell's values scatter about the glass's.", "atoms_in_the_cell": {"Al": 12, "W": 51, "Y": 20, "Zr": 17}, "structure": {"method": "A learned potential's quench, relaxed in r²SCAN by VASP.", "cubic_cell_side_angstrom": 12.676, "positions_angstrom": {"Al": [[5.6, 0.08, 0.33], [10.81, 6.97, 9.59], [12.06, 0.31, 1.32], [4.17, 5.9, 7.84], [3.16, 8.09, 7.1], [11.31, 1.2, 9.01], [2.86, 11.48, 3.55], [1.19, 6.63, 3.84], [8.11, 1.39, 12.2], [4.44, 12.25, 5.52], [0.27, 2.52, 3.02], [9.21, 4.99, 9.51]], "W": [[8.11, 11.36, 11.67], [3.45, 10.95, 0.41], [6.02, 12.59, 7.96], [5.86, 8.16, 6.81], [6.02, 0.84, 10.45], [7.43, 6.26, 5.55], [4.19, 8.52, 11.95], [2.71, 10.34, 10.49], [11.24, 10.52, 0.03], [6.81, 0.71, 5.31], [4.11, 1.79, 6.72], [2.75, 6.41, 12.43], [3.48, 12.67, 8.79], [9.42, 9.09, 10.77], [5.02, 8.39, 9.31], [5.28, 10.98, 10.79], [0.51, 6.26, 10.79], [4.11, 9.71, 5.25], [9.43, 2.92, 7.99], [6.83, 8.68, 11.37], [0.45, 12.55, 3.8], [9.66, 5.73, 6.93], [2.55, 7.58, 9.87], [4.45, 10.42, 7.83], [11.12, 5.06, 11.65], [5.93, 4.86, 3.54], [6.56, 10.79, 5.88], [10.6, 0.36, 11.7], [6.0, 10.02, 0.71], [1.8, 10.04, 8.09], [2.13, 4.92, 9.41], [11.25, 10.66, 2.79], [12.39, 8.33, 2.01], [10.43, 11.36, 9.76], [8.19, 8.74, 6.08], [7.29, 3.15, 10.15], [12.13, 11.52, 7.68], [2.21, 1.62, 4.8], [6.98, 2.21, 7.68], [1.03, 10.76, 1.75], [11.3, 7.74, 12.19], [11.36, 11.43, 5.25], [10.74, 6.29, 1.54], [8.59, 0.61, 9.64], [3.26, 0.51, 11.26], [5.31, 3.84, 5.77], [9.37, 12.11, 1.24], [0.89, 12.34, 9.58], [0.87, 11.74, 12.05], [9.95, 2.82, 10.7], [1.31, 8.77, 12.52]], "Y": [[3.05, 4.45, 2.59], [2.53, 1.02, 1.46], [8.36, 5.98, 12.09], [5.79, 3.32, 0.37], [10.5, 9.16, 7.58], [8.42, 3.3, 5.23], [5.28, 5.79, 10.67], [6.53, 8.41, 3.61], [8.95, 8.9, 1.26], [7.52, 1.58, 2.5], [12.02, 1.84, 6.1], [0.99, 9.41, 4.92], [8.52, 5.56, 2.88], [0.25, 2.36, 11.54], [10.52, 7.97, 4.36], [11.54, 4.82, 4.41], [10.37, 2.99, 1.13], [3.22, 8.48, 2.32], [0.47, 6.9, 7.49], [2.13, 4.32, 6.16]], "Zr": [[12.56, 9.35, 10.11], [7.54, 10.41, 8.84], [6.91, 4.97, 7.8], [4.79, 1.91, 3.74], [1.68, 2.2, 8.5], [4.2, 6.6, 4.91], [10.27, 0.88, 3.7], [8.6, 11.05, 3.94], [7.98, 7.46, 8.78], [1.81, 12.18, 6.38], [9.13, 12.6, 6.83], [11.86, 4.2, 8.72], [2.92, 3.68, 11.76], [5.59, 11.43, 3.01], [5.48, 6.63, 1.07], [0.47, 5.39, 1.06], [4.49, 3.15, 9.13]]}}, "density": {"method": "The volume that VASP's r²SCAN gave after the learned potential's quench.", "known_error": "Against 31 measured amorphous metals it was 3% high on average, and its root-mean-square error in a change was 9%.", "g_per_cm3": 10.6}, "resistivity": {"method": "Calculated by the Kubo–Greenwood formula, in r²SCAN without spin, by our plane-wave PAW DFT code, at 500 eV on a shifted 3×3×3 mesh. The formula's delta function is broadened to a half-width of 0.1 eV at 1/e of its height. The conductivity is averaged over the axes. The structure is VASP's relaxed one, with no thermal motion, so the temperature enters only by the Fermi function. Spin–orbit coupling, localisation beyond the cell, and a real sample's impurities, voids and surfaces are left out.", "known_error": "It narrowly missed our bar on 93 measured amorphous metals with under 40% of Mn, Fe and Co. It was about 10% low on average, and the root-mean-square error of the logarithm was 26% (32% among films), against 53% for one constant. By a split made afterwards, the 71 that are based on transition metals give 21% against 28%, with 83% of clearly different pairs in the right order, where our bar is 85%. All ten that measure over 300 µΩ cm came out at 0.4 to 0.7 of that. Only one of the 93 held nitrogen, and none was a boride or phosphide of an early transition metal.", "cautions": ["Some of these results are doubtful; see the notes after them."], "at_300_k_microohm_cm": 180.0, "at_other_broadenings_microohm_cm": {"0.05 eV": 183.0, "0.2 eV": 175.0, "0.4 eV": 170.0}, "notes_on_the_results": {"cautions": ["In this cell, the program found no broadening at which the conductivity is level at 300 K.", "Among the checked alloys that were calculated at 100 to 200 µΩ cm, one constant did as well as this method (22%), so a small difference from another such alloy may not be real."]}}, "density_of_states": {"method": "Our sums over the same levels, in r²SCAN without spin, by our plane-wave PAW DFT code, each broadened by exp(−x²/s²) with s = 0.15 eV, and counting both spins.", "known_error": "It wasn't checked against measurements. A measured Sommerfeld coefficient is larger than the bare one, by the electrons' coupling to vibrations and spins.", "at_the_fermi_level_per_ev_and_atom": 0.82}, "run_times": ["r²SCAN ground state and Kubo–Greenwood sums in our DFT code (100 atoms): 348 s on 16 vCPUs (AMD EPYC)."]}